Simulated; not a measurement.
{"formula": "La3Ag2", "space_group": "I4/mmm", "property": "magnetic ground state among collinear orders", "method": {"name": "r²SCAN", "program": "dft", "known_error": "On metals with no moment on V to Ni or in an f shell in our tests, it told rightly whether a magnet has a net moment or is an antiferromagnet in 4 of 7, gave moments to 7 of 18 that have no magnetic order, and made weak magnets' moments several times too large. Its competing phases and elements may have used any of our builds. Put on one zero, their energies agreed within 0.13 meV per atom in nine of ten, but about one magnetic run in fifty ended in another state."}, "notes": ["The moments are spins alone, and a site's is that within a sphere whose radius is about 0.4 of its atom's shortest bond.", "A label such as La2 counts that element's sites, in the structure's order.", "r²SCAN can give a metal moments that are too large, or that the real one lacks, and can choose the wrong order."], "caution": "Some of these results are doubtful; see the notes after them.", "values": {"magnetic_order": "antiferromagnetic", "kind_of_order_is_decided_in_this_method": true, "net_moment_μB_per_formula_unit": 0.0, "site_moments_μB": {"La2": [0.24, -0.24]}, "list_of_orders": [{"order": "the ground state's order (spins opposed in all of the La2–La2 pairs at 7.51 Å)", "energy_meV_per_magnetic_atom": -6.2}, {"order": "parallel spins", "energy_meV_per_magnetic_atom": 0}, {"order": "no moments", "energy_meV_per_magnetic_atom": 23}]}, "structure": {"cell": {"a": 3.835, "c": 20.441}, "sites": [["La", "2a", 0, 0, 0], ["La", "4e", 0, 0, 0.1836], ["Ag", "4e", 0, 0, 0.4058]], "relaxed_in": "r²SCAN", "starting_structure": "a calculated one from the Alexandria database"}, "ground_state": {"method": "r²SCAN", "program": "dft", "energy_above_hull_meV_per_atom": 7}, "notes_on_the_results": {"notes": ["By their coarse meshes of k-points, the list's energies can be several meV off.", "Spins are parallel out to 6.64 Å, and opposed in all of the La2–La2 pairs at 7.51 Å and in none at 7.67 Å. The spins form (001) layers 2.7 to 7.5 Å apart, two up and two down.", "This is the lowest state found from nine collinear starts. The list's distances and energies, per magnetic atom, are from rougher runs with fewer k-points, on the structure relaxed from parallel spins. With the full k-points, and relaxed only where that promised a gain, this state lies 8.5 meV per magnetic atom below parallel spins. Relaxing this order promised next to no gain, so its structure is the one to which the parallel start relaxed. The atoms that count as magnetic here are 2/3 of the La."]}}